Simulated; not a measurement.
{"formula": "CsCo2SbBr8", "space_group": "R-3", "property": "magnetic ground state among collinear orders", "method": {"name": "r²SCAN+U+rVV10 (U = 2.3 eV on Co)", "program": "dft", "known_error": "On oxides and halides with a U in our tests, it told rightly whether a magnet has a net moment or is an antiferromagnet in 158 of 184, missed measured ordered moments by 0.3 μB on average, and gave an order to 10 of 11 that really have none. Its competing phases and elements may have used any of our builds. Put on one zero, their energies agreed within 0.13 meV per atom in nine of ten, but about one magnetic run in fifty ended in another state."}, "notes": ["The moments are spins alone, and a site's is that within a sphere whose radius is about 0.4 of its atom's shortest bond.", "A label such as Br1 counts that element's sites, in the structure's order.", "The values with spin–orbit coupling rest on a further run, with no atom moved and the spins started along c. All the others leave it out.", "In our tests on five chlorides and bromides, the gap in r²SCAN with a U was up to 1.5 eV too narrow.", "With spin–orbit coupling a gap in r²SCAN+U+rVV10 is usually too narrow, so it needn't be nearer the real one than the gap without."], "caution": "Some of these results are doubtful; see the notes after them.", "values": {"magnetic_order": "antiferromagnetic", "kind_of_order_is_decided_in_this_method": true, "net_moment_μB_per_formula_unit": 0.0, "site_moments_μB": {"Co": [2.57, -2.57], "Br1": [0.06, -0.06]}, "with_spin_orbit": {"sizes_of_spin_moments_μB": {"Co": 2.56}}, "without_it_on_the_same_k_points": {"sizes_of_spin_moments_μB": {"Co": 2.57}}, "list_of_orders": [{"order": "spins opposed in all of the Co–Co pairs at 6.17 Å and none at 6.25 Å", "energy_meV_per_magnetic_atom": -1.4}, {"order": "the ground state's order (spins opposed in all of the Co–Co pairs at 6.17 Å and all at 6.25 Å)", "energy_meV_per_magnetic_atom": -1.3}, {"order": "spins opposed in 1/3 of the Co–Co pairs at 6.17 Å and 1/3 at 6.25 Å", "energy_meV_per_magnetic_atom": -1.1}, {"order": "spins opposed in 1/3 of the Co–Co pairs at 6.17 Å and 2/3 at 6.25 Å", "energy_meV_per_magnetic_atom": -1.1}, {"order": "parallel spins", "energy_meV_per_magnetic_atom": 0}]}, "structure": {"cell": {"a": 6.747, "c": 29.023}, "sites": [["Cs", "3a", 0, 0, 0], ["Co", "6c", 0, 0, 0.2491], ["Sb", "3b", 0, 0, 0.5], ["Br", "6c", 0, 0, 0.3298], ["Br", "18f", -0.0017, 0.3158, 0.8892]], "relaxed_in": "r²SCAN+U+rVV10 (U = 2.3 eV on Co)", "starting_structure": "a calculated one from the Alexandria database"}, "ground_state": {"method": "r²SCAN+U+rVV10", "program": "dft", "energy_above_hull_meV_per_atom": 66}, "notes_on_the_results": {"notes": ["By their coarse meshes of k-points, the list's energies can be several meV off.", "Spins are opposed in all of the Co–Co pairs at 6.17 Å and in all at 6.25 Å. The spins form alternating (001) layers, 4.9 Å apart. With its spins parallel, the net moment is 6.00 μB per formula unit, which counts the spin outside the spheres too.", "This is the lowest state found from 14 collinear starts. The list's distances and energies, per Co, are from rougher runs with fewer k-points, on the structure relaxed from parallel spins. With the full k-points, and relaxed only where that promised a gain, this state lies 1.3 meV per Co below parallel spins. Relaxing this order promised next to no gain, so its structure is the one to which the parallel start relaxed. The order that is lowest in the list has no final run to set against this one, so the pattern of the opposed spins is in doubt. The list leaves out further states, from −0.2 up.", "The electrons with a U may settle in several states, and this is the lowest that a search found in this cell."]}}